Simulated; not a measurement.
{"material": "A free film of body-centred tetragonal (P4₂/mnm) AlN with (100) faces, 6 layers of cations thick, at its crystal's own lattice, bare", "series": ["A free film of AlN, about 1.5 nm thick, at its crystal's own lattice, bare. What changes is the phase and its face.", "A free film of a compound in the phase body-centred tetragonal (P4₂/mnm) with (100) faces, 6 layers of cations thick, at its crystal's own lattice, bare. What changes is the compound.", "A free film of body-centred tetragonal (P4₂/mnm) AlN with (100) faces, at its crystal's own lattice, bare. What changes is the thickness."], "method": "Plane-wave PAW DFT in VASP 6.6.1, with static nuclei and a 600 eV cutoff, on a neutral periodic film of Al12N12 with 14 Å of vacuum and a dipole correction. It was cut from the crystal's r²SCAN+rVV10 structure (indexed on a cell of 5.274, 5.274 and 3.097 Å at 90.0°, 90.0° and 90.0°), with a face of 3.097 × 5.274 Å at 90.0°. Energies are on a 4×2 k-mesh that is shifted off Γ. Levels are on a 4×4 one with Γ, which can miss a band's edge, and so are HSE06's energies, as differences from r²SCAN+rVV10's. One-shot HSE06 is HSE06's energy and levels on r²SCAN+rVV10's orbitals, without self-consistency. There is no vibrational energy, substrate or electrode. The learned potential PET-MAD, with an electrostatic term of ours, relaxed 234 arrangements of a face on 2 cuts of the crystal, with the inside held, and then 25 whole films. With its steps, r²SCAN+rVV10 relaxed 1 structure. No larger cell was searched, and no other phase unless the film fell into it. Every atom was free, with no symmetry. The other functionals' values are single points on that structure and on its crystal's. By our own marks, a film keeps its phase if at most a twentieth of its middle layers' bonds break, as few are new, and as vectors they lie within 0.35 Å of the crystal's on average. A bond that moves by over 1.2 Å counts as broken.", "known_errors": ["r²SCAN+rVV10's bare surface energies, as means over Wulff shapes, against 17 measured on oxides, nearly all by calorimetry on powders: 28% off on average (our mark is 25%), and 7 are too large in size; the changes between them are 79% off (mark 50%), and 37 of 49 go the right way. This missed our marks. The measurements disagree too: monoclinic ZrO2 has 3.45 J/m² by its heat of solution (Radha et al., 2009), and 1.93 by that of adsorbing water (Drazin and Castro, 2015).", "r²SCAN+rVV10's shifts of the outer atoms, against 18 from diffraction on TiO2, Al2O3, MgO and ZnO: 64% off on average (our mark is 40%), and 12 are too large in size; 16 of 18 have the right sign. This missed our marks.", "The crystals' ionisation energies in HSE06, one-shot or self-consistent, against 9 from photoemission on oxides and GaN: 7% off on average (our mark is 10%), and 3 are too large in size; the changes between them are 71% off (mark 50%), and 24 of 27 go the right way. This missed our marks.", "A search with twice the effort, from another seed, found a lower form, by over 0.02 J/m², in 0 of 40 bare films that keep their phase. The largest gain was 0.00 J/m², or 0% of their mean surface energy.", "The records give the forms so found, but a film with no such start may have missed as much.", "In PBEsol, Quantum ESPRESSO's energies for each area differ from VASP's by 1.1% on average, in 82 of our bare films.", "On average over the 39 of our bare AlN films that had both, one-shot HSE06 differs from self-consistent HSE06 by 0.2% in the energy for each area, +0.12 eV (+1.9%) in the ionisation energy and +0.01 eV (+0.3%) in the gap."], "thickness_at_the_crystal's_density_nm": 1.58, "r²SCAN+rVV10_phase": "Of the 24 bonds that its middle has as cut, it has broken 0, and it has made 0 new. As vectors they lie 0.03 Å from the crystal's. The coordination there is 4.0. So it keeps its phase.", "energies": {"about": "The film's energy over that of its crystal, for the area of its two faces, so it's their mean.", "surface_energy_J_per_m2": {"r²SCAN+rVV10": 1.937, "r²SCAN": 1.76, "PBEsol": 1.695, "LDA": 1.781, "one-shot HSE06": 1.669, "HSE06": 1.665, "spread_as_percent_of_the_main_value": 14}, "the_compound's_usual_phase": "wurtzite (P6₃mc)", "the_film's_energy_over_that_phase's_crystal_meV_per_cation": {"r²SCAN+rVV10": 400.7, "r²SCAN": 362.6, "PBEsol": 364.8, "LDA": 383.7, "one-shot HSE06": 350.3, "HSE06": 349.6}, "its_own_crystal's_part_of_that_meV_per_cation": {"r²SCAN+rVV10": 71.5, "r²SCAN": 63.7, "PBEsol": 76.8, "LDA": 81.2, "one-shot HSE06": 66.6, "HSE06": 66.8}}, "r²SCAN+rVV10_stress": {"about": "The film's stress beyond its crystal's, as the mean of its two faces. It's positive where a face would shrink, and x is along the cell's first axis.", "surface_stress_N_per_m": {"xx": -2.52, "yy": -2.88, "xy": 0.0}}, "levels_eV": {"the_top's_vacuum_over_the_bottom's": {"r²SCAN+rVV10": 0.0, "r²SCAN": 0.0, "PBEsol": 0.0, "LDA": 0.0, "HSE06": 0.0}, "about_the_edges": "Against the vacuum beside each face. The film's own edges are its last filled and first empty levels, wherever in the film they lie. The crystal's edges are those of the bulk, placed by the mean potential at the middle layers' cations, so they leave out surface states and confinement.", "the_film's_own_edges": {"r²SCAN+rVV10": {"top": {"ionisation_energy": 5.86, "electron_affinity": 2.12}, "bottom": {"ionisation_energy": 5.86, "electron_affinity": 2.12}, "gap": 3.74}, "one-shot HSE06": {"top": {"ionisation_energy": 6.42, "electron_affinity": 1.99}, "bottom": {"ionisation_energy": 6.42, "electron_affinity": 1.99}, "gap": 4.43}, "HSE06": {"top": {"ionisation_energy": 6.32, "electron_affinity": 1.88}, "bottom": {"ionisation_energy": 6.32, "electron_affinity": 1.88}, "gap": 4.44}}, "the_crystal's_edges": {"r²SCAN+rVV10": {"top": {"ionisation_energy": 6.22, "electron_affinity": 1.72}, "bottom": {"ionisation_energy": 6.22, "electron_affinity": 1.72}, "gap": 4.5}, "one-shot HSE06": {"top": {"ionisation_energy": 6.79, "electron_affinity": 1.58}, "bottom": {"ionisation_energy": 6.79, "electron_affinity": 1.59}, "gap": 5.2}, "HSE06": {"top": {"ionisation_energy": 6.68, "electron_affinity": 1.43}, "bottom": {"ionisation_energy": 6.68, "electron_affinity": 1.43}, "gap": 5.25}}}, "r²SCAN+rVV10_structure": {"about": "Coordinations are Hoppe's effective ones, with their weighted bond lengths. An anion's charge is Bader's, with its hydrogens'. A face's anions are those down to 1.2 Å under its outer layer of cations.", "space_group_within_0.05_A": "P2/m", "its_cut_leaves_two_like_faces": true, "the_crystal": {"coordination": 4.0, "bond_A": 1.882, "bader_charge_e": 2.42, "anions": ["4 N on 4 cations at 1.88 Å, -2.42 e"]}, "layers_of_cations_from_the_top": {"coordination": [3.4, 3.9, 4.0, 4.0, 3.9, 3.4], "bond_A": [1.831, 1.874, 1.881, 1.881, 1.874, 1.831], "bader_charge_e": [2.39, 2.42, 2.42, 2.42, 2.42, 2.39]}, "spacings_between_them_A": [2.498, 2.609, 2.627, 2.61, 2.498], "their_changes_from_the_crystal's_percent": [-5.3, -1.0, -0.4, -1.0, -5.3], "each_face's_anions_and_any_foreign_ones_inside": {"top": ["1 N on 3 cations at 1.79 Å, -2.35 e", "1 N on 4 cations at 1.88 Å, -2.42 e"], "bottom": ["1 N on 3 cations at 1.79 Å, -2.35 e", "1 N on 4 cations at 1.88 Å, -2.42 e"]}, "cell_A": [[3.097, 0.0, 0.0], [0.0, 5.274, 0.0], [0.0, 0.0, 27.6]], "fractional_positions": {"N": "0.5011 0.1805 0.7462; 0.0011 0.6826 0.7260; 0.0011 0.3196 0.6538; 0.5011 0.8181 0.6313; 0.5011 0.1826 0.5595; 0.0011 0.6830 0.5358; 0.0011 0.3163 0.4643; 0.5011 0.8167 0.4405; 0.5011 0.1811 0.3688; 0.0011 0.6796 0.3462; 0.0011 0.3164 0.2740; 0.5011 0.8185 0.2538", "Al": "0.5011 0.8497 0.7399; 0.0011 0.3206 0.7254; 0.0011 0.6710 0.6552; 0.5011 0.1800 0.6291; 0.5011 0.8235 0.5616; 0.0011 0.3218 0.5336; 0.0011 0.6775 0.4664; 0.5011 0.1758 0.4384; 0.5011 0.8192 0.3709; 0.0011 0.3281 0.3448; 0.0011 0.6785 0.2746; 0.5011 0.1494 0.2601"}}, "run_times": ["a crystal's r²SCAN+rVV10 relaxation in VASP, with steps from PET-MAD (8 atoms): 309 s on 16 vCPUs (AMD EPYC).", "a search of the faces with the learned potential PET-MAD, 3 runs (24 atoms): 90 to 324 s each on 16 vCPUs (AMD EPYC, Intel Xeon).", "a film's r²SCAN+rVV10 relaxation in VASP, with steps from PET-MAD (24 atoms): 373 s on 16 vCPUs (Intel Xeon).", "relaxations with the learned potential PET-MAD (24 atoms): 21 s on 8 vCPUs (Intel Xeon).", "a film's single points in VASP, in r²SCAN+rVV10, r²SCAN, PBEsol and the LDA, with Bader's charges by critic2 (24 atoms): 216 s on 16 vCPUs (AMD EPYC).", "a film's one-shot HSE06 single point in VASP, after one in r²SCAN+rVV10 (24 atoms): 147 s on 16 vCPUs (AMD EPYC).", "a film's HSE06 single point in VASP, after one in r²SCAN+rVV10 (24 atoms): 847 s on 32 vCPUs (AMD EPYC).", "a crystal's single points in VASP, in r²SCAN+rVV10, r²SCAN, PBEsol and the LDA, with Bader's charges by critic2, 2 runs (4 to 8 atoms): 163 to 229 s each on 8 vCPUs (AMD EPYC).", "a crystal's one-shot HSE06 single point in VASP, after one in r²SCAN+rVV10, 2 runs (4 to 8 atoms): 73 to 108 s each on 8 vCPUs (AMD EPYC).", "a crystal's HSE06 single point in VASP, after one in r²SCAN+rVV10, 2 runs (8 atoms): 213 to 383 s each on 32 vCPUs (AMD EPYC).", "a crystal's single points in VASP, in r²SCAN+rVV10, r²SCAN, PBEsol and the LDA, with Bader's charges by critic2 (8 atoms): 190 s on 16 vCPUs (AMD EPYC).", "a crystal's one-shot HSE06 single point in VASP, after one in r²SCAN+rVV10 (8 atoms): 77 s on 16 vCPUs (Intel Xeon).", "a crystal's r²SCAN+rVV10 relaxation in VASP, with steps from PET-MAD (4 atoms): 162 s on 8 vCPUs (AMD EPYC).", "a crystal's HSE06 single point in VASP, after one in r²SCAN+rVV10 (4 atoms): 232 s on 16 vCPUs (AMD EPYC)."]}